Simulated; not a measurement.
{"formula": "Au3SbTe", "space_group": "R3m", "property": "plasma frequency and Fermi velocity", "method": {"name": "r²SCAN+rVV10", "program": "The DFT code and BoltzTraP2 26.3.1", "known_error": "In our tests on 28 metals, its plasma frequencies missed the measured ones by 13% in the median and were mostly too high, most of all in the magnets Fe and FeSn, at 1.7 and 2.6 times the measured."}, "notes": ["BoltzTraP2 interpolated the bands from 9741 irreducible k-points. The sums over the Fermi surface are at 300 K, without spin–orbit coupling. The plasma frequency is Drude's, unscreened. All electrons are taken to have one mean free path λ, which isn't calculated. Correlations that make electrons heavier are left out."], "caution": "Some of these results are doubtful; see the notes after them.", "structure": {"cell": {"a": 8.464, "c": 6.621}, "sites": [["Au", "9b", 0.1657, 0.8343, 0], ["Sb", "3a", 0, 0, 0.4386], ["Te", "3a", 0, 0, 0.8608]], "relaxed_in": "r²SCAN+rVV10", "starting_structure": "a calculated one from the Alexandria database"}, "values": {"plasma_frequency_eV": 1.1, "rms_fermi_velocity_1e5_m_per_s": 5.02, "resistivity_times_mean_free_path_1e-16_ohm_m2": 291, "lowest_plasma_frequency_eV": 0.49, "highest_plasma_frequency_eV": 1.77, "resistivity_times_mean_free_path_along_best_axis_1e-16_ohm_m2": 132, "resistivity_times_mean_free_path_along_worst_axis_1e-16_ohm_m2": 738}, "ground_state": {"method": "r²SCAN+rVV10", "program": "dft", "energy_above_hull_meV_per_atom": 131, "magnetic_order": "none"}, "notes_on_the_results": {"notes": ["The plasma frequency is 0.49 eV in the ab plane and 1.77 along c, with a root mean square of 1.10. On their own k-mesh, these sums have 0.050 states per eV and atom at the Fermi level.", "The resistivity times λ is 738 × 10⁻¹⁶ Ω m² in the ab plane and 132 along c, with a harmonic mean of 291.", "Its free electrons move almost only along one direction. Such a metal often opens a gap by a Peierls distortion, which needs a larger cell or less symmetry than the relaxation allows.", "In this method it has few carriers, whose number rests on a slight overlap of the bands, so these figures are only rough."]}, "run_times": {"this_property": ["r²SCAN+rVV10 single point with band energies, 2 runs (5 atoms, 176 k-points): 16 s (bands at 85 k-points) and 27 s (bands at 189 k-points) on 4 vCPUs (AMD EPYC).", "r²SCAN+rVV10 single point with band energies, 15 runs (5 atoms, 176 k-points): from 15 s (bands at 320 k-points) to 51 s (bands at 1,774 k-points) on 16 vCPUs (AMD EPYC), summing to 7.2 min.", "BoltzTraP2, band interpolation and Boltzmann transport, 4 runs (5 atoms, 3 bands): from 5 s (85 irreducible k-points) to 10 s (1,183 irreducible k-points) on 4 vCPUs (AMD EPYC), summing to 31 s.", "BoltzTraP2, band interpolation and Boltzmann transport, 2 runs (5 atoms, 3 bands): 62 s (3,548 irreducible k-points) and 5.4 min (9,741 irreducible k-points) on 32 vCPUs.", "Together these used 5.4 vCPU-hours."]}}